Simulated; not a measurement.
{"formula": "C8H7N3S2", "space_group": "P2_12_12_1", "property": "electric field gradients and quadrupole couplings", "method": {"name": "r²SCAN+rVV10", "program": "dft", "known_error": "In our tests on 74 crystals, 83 quadrupole couplings of various elements lay typically 10% from the measured ones, and within 25% four times in five, though small ones can be far off."}, "notes": ["The gradients are for atoms at rest. Vzz is the tensor's principal value of largest size. A coupling is the size of eQVzz/h, for the isotope's tabulated quadrupole moment Q (Stone, IAEA, INDC(NDS)-0833, 2021). A site's number counts its element's sites in the structure's order.", "Our tests had no ²H, and no ¹⁴N in a molecule. Where water or a CH₃, NH₃ or NH₄ group turns, a measured coupling is an average, and can be far smaller.", "The remaining notes are on the crystal's structure and ground state.", "In a crystal of molecules, the gap in r²SCAN+rVV10 was typically 35 to 45% narrower than by G₀W₀ in our tests."], "caution": "Some of these results are doubtful; see the notes after them.", "values": {"sites": {"C1": {"Vzz_1e21_V_per_m2": -3.13, "asymmetry": 0.34}, "C2": {"Vzz_1e21_V_per_m2": -2.98, "asymmetry": 0.95}, "C3": {"Vzz_1e21_V_per_m2": 2.14, "asymmetry": 0.45}, "C4": {"Vzz_1e21_V_per_m2": 1.0, "asymmetry": 0.97}, "C5": {"Vzz_1e21_V_per_m2": 1.09, "asymmetry": 0.44}, "C6": {"Vzz_1e21_V_per_m2": 3.14, "asymmetry": 0.9}, "C7": {"Vzz_1e21_V_per_m2": 2.22, "asymmetry": 0.92}, "C8": {"Vzz_1e21_V_per_m2": 3.3, "asymmetry": 0.25}, "H1": {"Vzz_1e21_V_per_m2": 2.84, "asymmetry": 0.1, "isotope": "2H", "quadrupole_coupling_size_MHz": 0.196, "highest_NQR_line_MHz": 0.152}, "H2": {"Vzz_1e21_V_per_m2": 2.78, "asymmetry": 0.12, "isotope": "2H", "quadrupole_coupling_size_MHz": 0.192, "highest_NQR_line_MHz": 0.15}, "H3": {"Vzz_1e21_V_per_m2": 3.45, "asymmetry": 0.18, "isotope": "2H", "quadrupole_coupling_size_MHz": 0.238, "highest_NQR_line_MHz": 0.189}, "H4": {"Vzz_1e21_V_per_m2": 3.49, "asymmetry": 0.17, "isotope": "2H", "quadrupole_coupling_size_MHz": 0.241, "highest_NQR_line_MHz": 0.191}, "H5": {"Vzz_1e21_V_per_m2": 2.83, "asymmetry": 0.04, "isotope": "2H", "quadrupole_coupling_size_MHz": 0.196, "highest_NQR_line_MHz": 0.148}, "H6": {"Vzz_1e21_V_per_m2": 2.91, "asymmetry": 0.18, "isotope": "2H", "quadrupole_coupling_size_MHz": 0.201, "highest_NQR_line_MHz": 0.16}, "H7": {"Vzz_1e21_V_per_m2": 3.06, "asymmetry": 0.19, "isotope": "2H", "quadrupole_coupling_size_MHz": 0.211, "highest_NQR_line_MHz": 0.169}, "N1": {"Vzz_1e21_V_per_m2": -7.72, "asymmetry": 0.27, "Vzz_axis": "at 80° to the line to its nearest atom, an H", "isotope": "14N", "quadrupole_coupling_size_MHz": 3.82, "highest_NQR_line_MHz": 3.12}, "N2": {"Vzz_1e21_V_per_m2": -6.46, "asymmetry": 0.36, "Vzz_axis": "at 90° to the line to its nearest atom, an H", "isotope": "14N", "quadrupole_coupling_size_MHz": 3.19, "highest_NQR_line_MHz": 2.68}, "N3": {"Vzz_1e21_V_per_m2": -5.54, "asymmetry": 0.58, "Vzz_axis": "at 90° to the line to its nearest atom, an H", "isotope": "14N", "quadrupole_coupling_size_MHz": 2.74, "highest_NQR_line_MHz": 2.45}, "S1": {"Vzz_1e21_V_per_m2": -19.6, "asymmetry": 0.84, "isotope": "33S", "quadrupole_coupling_size_MHz": 32.9, "highest_NQR_line_MHz": 18.3}, "S2": {"Vzz_1e21_V_per_m2": 20.7, "asymmetry": 0.51, "isotope": "33S", "quadrupole_coupling_size_MHz": 34.7, "highest_NQR_line_MHz": 18.1}}}, "structure": {"cell": {"a": 4.408, "b": 8.63, "c": 21.985}, "sites": [["C", "4a", 0.0073, 0.0442, 0.3589], ["C", "4a", 0.0432, 0.8268, 0.1372], ["C", "4a", 0.0672, 0.9505, 0.9519], ["C", "4a", 0.0922, 0.1876, 0.3849], ["C", "4a", 0.1315, 0.9054, 0.3785], ["C", "4a", 0.1537, 0.0937, 0.9255], ["C", "4a", 0.1705, 0.3263, 0.7108], ["C", "4a", 0.1909, 0.8143, 0.9318], ["H", "4a", 0.0997, 0.4509, 0.512], ["H", "4a", 0.0652, 0.7975, 0.3571], ["H", "4a", 0.156, 0.7192, 0.5258], ["H", "4a", 0.0408, 0.3244, 0.9214], ["H", "4a", 0.1183, 0.7045, 0.9508], ["H", "4a", 0.1623, 0.0905, 0.7016], ["H", "4a", 0.2283, 0.5592, 0.7057], ["N", "4a", 0.0304, 0.2274, 0.9473], ["N", "4a", 0.2051, 0.5444, 0.1874], ["N", "4a", 0.2446, 0.8094, 0.1845], ["S", "4a", 0.0203, 0.5049, 0.3892], ["S", "4a", 0.0756, 0.8313, 0.7309]], "relaxed_in": "r²SCAN+rVV10", "starting_structure": "a measured one from the Crystallography Open Database"}, "ground_state": {"method": "r²SCAN+rVV10", "program": "dft", "energy_above_hull_meV_per_atom": 125, "magnetic_order": "none"}, "notes_on_the_results": {"notes": ["By Löwdin's projections, N1's p orbital along the axis of Vzz holds 1.67 electrons, and the two across it 1.28 each on average; N2's p orbital along the axis of Vzz holds 1.53 electrons, and the two across it 1.24 each on average; N3's p orbital along the axis of Vzz holds 1.51 electrons, and the two across it 1.24 each on average. These counts move charge from anions to cations, so they compare only between sites with like neighbours, and to about 0.03 electron. In our tests such counts followed large changes of a gradient, but not always those of about 10%.", "Where the asymmetry is near 1, Vzz's sign and axis say little."]}, "run_times": {"this_property": ["r²SCAN+rVV10 single point with electric field gradients (80 atoms, 56 k-points): 66 s on 16 vCPUs (Intel Xeon).", "r²SCAN+rVV10 single point (80 atoms, 56 k-points): 1.7 min on 16 vCPUs (Intel Xeon).", "Together these used 45 vCPU-minutes."]}}